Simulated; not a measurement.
{"material": "amorphous Si₃₅Zr₁₅Te₅₀ oxide", "nominal_atomic_percent": {"O": 66.67, "Si": 11.67, "Te": 16.67, "Zr": 5.0}, "how_its_cells_were_made": "The learned potential PET-MAD-S 1.6 cooled 6 melts of about 101 atoms (starting temperature 3600 to 4100 K) at 80 to 90 K/ps, with its pressure corrected to DFT's, to 45% of their starting temperature, and then to 300 K in a few ps. VASP, in r²SCAN+rVV10 without spin, then relaxed each glass's atoms and volume at 0 K. Springs kept the hot anions from pairing. So fast a quench leaves more disorder than a real glass has, and the composition may really crystallise or unmix.", "cell": "Number 2 of 6. One cell's values scatter about the glass's.", "atoms_in_the_cell": {"O": 68, "Si": 12, "Te": 17, "Zr": 5}, "structure": {"method": "A learned potential's quench, last relaxed in r²SCAN+rVV10 by our DFT code.", "cubic_cell_side_angstrom": 11.408, "positions_angstrom": {"O": [[5.97, 0.22, 9.48], [7.56, 10.59, 0.47], [9.88, 3.27, 11.16], [4.08, 7.09, 1.44], [7.56, 7.96, 0.25], [4.79, 3.92, 0.42], [0.5, 10.37, 9.84], [9.25, 8.54, 6.98], [8.79, 0.5, 2.66], [9.78, 4.41, 2.18], [2.76, 9.33, 0.34], [1.77, 1.06, 3.55], [8.73, 6.95, 2.45], [2.62, 2.72, 8.87], [3.27, 7.96, 9.14], [7.49, 3.97, 6.77], [11.28, 6.73, 6.89], [2.9, 2.2, 1.66], [5.72, 4.4, 4.85], [10.17, 7.41, 0.35], [1.15, 0.24, 1.07], [3.96, 9.63, 7.35], [7.02, 9.29, 9.52], [1.72, 6.19, 1.24], [4.24, 0.16, 1.01], [8.41, 11.35, 8.74], [8.35, 4.68, 4.4], [11.32, 0.78, 5.34], [0.81, 8.67, 2.08], [3.05, 4.78, 5.22], [4.12, 4.56, 2.82], [5.64, 2.1, 2.26], [2.87, 5.16, 10.6], [5.31, 8.93, 5.03], [10.03, 10.19, 1.06], [6.22, 7.36, 2.84], [0.26, 2.43, 7.37], [2.63, 7.32, 6.5], [3.98, 2.45, 4.37], [7.92, 2.65, 8.99], [10.12, 2.72, 4.06], [4.35, 1.11, 7.48], [5.28, 9.27, 0.07], [7.86, 9.52, 2.77], [8.41, 5.5, 0.25], [2.63, 10.54, 5.19], [4.26, 9.52, 2.55], [0.08, 9.65, 5.98], [9.72, 4.41, 8.17], [9.08, 10.7, 5.43], [1.19, 3.11, 0.08], [10.03, 7.27, 9.22], [3.13, 11.01, 9.61], [9.81, 8.39, 4.36], [4.03, 5.5, 7.99], [5.06, 6.5, 10.37], [7.34, 2.25, 4.73], [1.66, 6.99, 3.95], [11.01, 5.21, 4.54], [11.35, 5.39, 10.59], [1.31, 3.84, 2.61], [9.26, 2.01, 6.75], [7.64, 3.14, 0.92], [1.44, 0.26, 7.61], [10.44, 1.48, 9.46], [1.44, 4.56, 7.27], [0.99, 7.82, 10.59], [6.53, 10.37, 7.07]], "Si": [[11.05, 6.96, 10.45], [6.85, 9.3, 11.14], [8.63, 10.58, 1.75], [9.89, 4.29, 3.84], [4.12, 9.98, 0.96], [8.97, 4.09, 0.83], [8.7, 3.28, 7.64], [9.9, 9.32, 5.7], [6.92, 10.63, 8.61], [7.2, 3.79, 5.18], [8.67, 6.99, 0.82], [4.17, 4.05, 4.38]], "Te": [[2.13, 2.84, 7.06], [1.84, 10.04, 8.54], [6.03, 3.89, 1.83], [4.56, 4.85, 9.69], [10.9, 0.7, 7.31], [4.88, 10.52, 5.96], [0.07, 3.58, 10.01], [0.86, 1.97, 2.06], [4.01, 1.14, 2.85], [7.89, 7.97, 3.81], [0.46, 6.9, 2.53], [4.23, 1.16, 9.31], [8.67, 1.3, 10.08], [9.56, 6.66, 7.49], [0.97, 10.72, 4.46], [4.41, 7.73, 3.22], [4.16, 7.48, 7.54]], "Zr": [[1.35, 5.9, 5.7], [9.01, 1.16, 4.56], [0.56, 9.93, 0.44], [2.69, 4.34, 1.23], [3.08, 7.32, 11.11]]}}, "density": {"method": "The volume that VASP's r²SCAN+rVV10 gave after the learned potential's quench.", "known_error": "It was 4% from the measured density (root mean square) in 45 oxide glasses and dense films.", "g_per_cm3": 4.53}, "thermal_conductivity": {"method": "Calculated by the harmonic theory of Allen and Feldman, in r²SCAN+rVV10 without spin, by our plane-wave PAW DFT code. That relaxed the cell's atoms again at its volume, to 0.003 eV/Å, and found its force constants by perturbation theory, at 500 eV and Γ. They were interpolated to 4×4×4 wavevectors, with the long-ranged forces of the Born charges. A mode's diffusivity sums its couplings to the others by the heat flux, and we gave that sum's delta function a Gaussian's standard deviation of 1.1 meV, which is four spacings of the lower half of the modes. The modes have Bose–Einstein statistics, and the structure is frozen at every temperature. Anharmonicity, the long free paths of sound waves, any electrons' heat and a film's interfaces are left out.", "known_error": "It usually reads low, and it failed its check on films. For about 55 bulk oxide glasses at room temperature, it gave a median 0.8 of the measured value, and 0.65 to 1.1 for eight in ten. About a quarter of those were measured as diffusivities, which we multiplied by our own heat capacities. For 19 oxide and nitride films the median was 0.8 too, but that range was 0.5 to 1.6, and it predicted the changes between one laboratory's films no better than assuming none. In–Zn and In–Ga–Zn oxides read 0.45 to 0.75, and no oxide of Hf or Zr could be checked. Other temperatures are nearly unchecked, and the cold values can be much lower still, as Si₃N₄'s was at 100 K.", "at_300_k_w_per_m_k": 0.596, "along_x_y_and_z_at_300_k_w_per_m_k": [0.577, 0.589, 0.621], "by_temperature_w_per_m_k": {"100 K": 0.335, "150 K": 0.439, "200 K": 0.51, "250 K": 0.56, "300 K": 0.596, "400 K": 0.644, "500 K": 0.672, "600 K": 0.69}}, "dielectric_response": {"method": "Perturbation theory in r²SCAN+rVV10 by our DFT code, on a shifted 2×2×2 mesh, with the ions' part from the harmonic modes at Γ. One soft mode can dominate that part in a cell.", "known_error": "These weren't themselves checked against measurements. In 356 oxide cells both constants were a median 2% above those of a method in VASP, whose static constant erred by about 25% against measured oxides. That one was 1.6 to 1.8 times too high for five of nine films with much La or Zr, and only 0.4 to 0.6 of the four highest measured constants, those of Nb₂O₅, SrTa₂O₆, LaLuO₃ and a bismuth borate.", "electronic_dielectric_constant": 3.67, "static_dielectric_constant": 13.1, "mean_born_charges_e": {"O": -2.05, "Si": 3.6, "Te": 4.15, "Zr": 5.15}}, "run_times": ["r²SCAN+rVV10 relaxation, perturbation theory with a field and Allen–Feldman sums in our DFT code (102 atoms): 705 s on 16 vCPUs (AMD EPYC)."]}